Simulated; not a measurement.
{"formula": "Hf2N2Se", "space_group": "P6_3/mmc", "property": "point defect", "of": {"defect": "Cr on Hf's site"}, "method": {"name": "r²SCAN supercell at one k-point, searched from several starting structures in PBEsol, corrected for its size, and set against HSE06's band edges", "program": "VASP 6.6.1, with our DFT code for the band edges and the permittivity, and pydefect 0.10.1 for the correction", "known_error": "Twenty-nine levels of Ti to Cu, nearly all in tetrahedral semiconductors, were 0.2 eV from measured ones on average, but both in gaps of over 3.5 eV were 0.8 too high; formation energies were 0.5 eV off for Schottky and Frenkel pairs, nearly all in halides, and a like calculation of neutral oxygen vacancies was 0.8 eV off."}, "notes": ["Charges from +2 to −2 were calculated, in a supercell of 70 atoms whose images lie 9.6 Å apart. There, at one mean-value k-point, away from Γ, VASP relaxed 29 defect structures with PBEsol, and then, with r²SCAN, the best at each charge that the defect held. A relaxation stops, often at its first step in the second functional, once it is predicted to gain under 4 meV more in the first or 8 meV in the second, and that gain is counted. One that runs out of steps may have up to 50 meV left. The size correction (after Kumagai and Oba) uses a static permittivity of 18 to 28 by axis.", "N₂ is taken as no richer than at 1000 K and 1 bar, and all else is at 0 K.", "Only the nearest neighbours are listed, so longer bonds may be left out."], "caution": "Some of these results are doubtful; see the notes after them.", "values": {"host_band_gap_eV": 1.47, "stable_charges": [0, -1, -2], "transition_levels": [{"charges": "0/-1", "above_valence_band_eV": 0.65, "below_conduction_band_eV": 0.82}, {"charges": "-1/-2", "above_valence_band_eV": 1.27, "below_conduction_band_eV": 0.2}], "formation_energy_with_fermi_level_at_valence_band_top_eV": {"+2": 2.41, "+1": 2.33, "0": 2.26, "-1": 2.91, "-2": 4.18}, "formation_energy_with_fermi_level_in_mid_gap_eV": 2.18, "growth_for_these_energies": {"favours_the_defect": "most", "chemical_potentials_from_elements_at_0_K_eV": {"Cr": -0.69, "Hf": -3.24}, "in_equilibrium_with": ["N₂ gas at 1000 K and 1 bar", "solid CrN from the Materials Project", "solid Cr₂Se₃ from the Materials Project"]}, "unpaired_electrons": {"0": 2, "-1": 3, "-2": 4}, "capture_of_a_carrier": {"charge_before": 0, "captures": "electron", "zero_phonon_line_eV": 0.82, "relaxation_energy_eV": 0.63, "mean_phonon_energy_meV": 61, "huang_rhys_factor": 10.3, "classical_barrier_to_nonradiative_capture_eV": 0.02, "emission_peak_if_radiative_eV": null, "emission_width_at_300_K_eV": null}}, "structure": {"cell": {"a": 3.616, "c": 13.185}, "sites": [["Hf", "4f", "1/3", "2/3", 0.0981], ["N", "4f", "1/3", "2/3", 0.5659], ["Se", "2b", 0, 0, 0.25]], "relaxed_in": "r²SCAN", "starting_structure": "a calculated one from the Open Quantum Materials Database"}, "ground_state": {"method": "r²SCAN", "program": "our DFT code", "energy_above_hull_meV_per_atom": 0, "magnetic_order": "none"}, "notes_on_the_results": {"notes": ["Aligned by the mean electrostatic potential, HSE06's valence-band top lies 0.32 eV below r²SCAN's, and its conduction-band bottom 0.20 eV above r²SCAN's, whose gap is 0.95 eV with the supercell's settings. These values leave out spin–orbit coupling, which narrows the ground state's gap by 0.04 eV. Unless it is said below, a deep level stays put while those edges move, so its depth changes by that edge's shift.", "No positive state was found to be stable in the gap (though the crossing (+1/0) lies only 0.07 eV inside the valence band).", "At a charge of 0, with two unpaired electrons and 89% of the atoms' spin on one Cr, it has 4 N at 1.92 Å, where Hf had 4 N at 2.13 to 2.16 Å and 3 Se at 2.89 Å (of which 3 Se are now 3.18 Å away), and lies 0.3 Å off the site. At a charge of −1, with three unpaired electrons and 91% of the atoms' spin on one Cr, it has 4 N at 1.96 to 2.07 Å and 1 Se at 3.04 Å, where Hf had 4 N at 2.13 to 2.16 Å and 3 Se at 2.89 Å (of which 2 Se are now 3.12 Å away). At a charge of −2, with four unpaired electrons and 87% of the atoms' spin on one Cr, it has 4 N at 1.98 to 2.20 Å and 1 Se at 3.07 Å, where Hf had 4 N at 2.13 to 2.16 Å and 3 Se at 2.89 Å (of which 2 Se are now 3.14 Å away).", "At a charge of 0 the defect can capture an electron from the conduction-band bottom, which frees 0.82 eV. The atoms then move, by 2.2 amu^½ Å in mass-weighted distance, and give 0.63 eV to phonons, so the emission peaks at 0.19 eV. Of that relaxation, 0.13 eV is the correction for the cell's size, mostly for the ions' polarisation beyond it. The motion and its forces are only those within the cell. By the forces that set off that motion, the phonons' mean energy is 61 meV, and so the Huang–Rhys factor is 10. That makes the band 0.46 eV wide at half its height in the cold, and 0.51 eV at 300 K. The two states' parabolas cross 0.02 eV up, which is the classical barrier to capture without light. Any error in HSE06's gap passes into these energies. Stiff modes rule the phonons' mean energy, so the Huang–Rhys factor is a lower bound. This isn't the light of a transition within Cr's own d or f shells, which wasn't calculated. By these energies so much of what the capture frees goes to phonons that it would hardly give light, so its peak and width are only for information. In our tests in GaN, this method's emission peaks were 0.15 to 0.9 eV too low.", "Where Cr has a partly filled d or f shell, its levels are less sure, since r²SCAN misplaces such a shell. That near the conduction-band bottom, and at so high a charge, (−1/−2) may not lie in the gap at all, given the error of the correction for the cell's size.", "The remaining notes are on the crystal's structure and ground state.", "An estimate puts this formula's other structure higher. It rests on a stored DFT result in VASP's r²SCAN+rVV10, shifted by a fit to the scale of our DFT code's r²SCAN. Only the shift depends on a structure that a learned potential relaxed.", "At its size, the gap in r²SCAN is typically 20 to 40% too narrow, by our tests, and can be under half the real one."]}, "run_times": {"this_property": ["Our DFT code, r²SCAN single point (10 atoms, 98 k-points): 5 s on 4 vCPUs (AMD EPYC).", "Our DFT code, HSE06 single point with band energies (10 atoms, 128 k-points, bands at 1 k-point): 47 s on 16 vCPUs (AMD EPYC).", "Our DFT code, r²SCAN single point with band energies (10 atoms, 192 k-points, bands at 4 k-points): 5 s on 4 vCPUs (AMD EPYC).", "Our DFT code, r²SCAN DFPT Γ-point phonons, permittivity and Born charges with their ground state (10 atoms, 128 k-points, further k-points of its own for the field's response): 25 s on 16 vCPUs (AMD EPYC).", "pydefect, finite-size charge corrections, 29 runs: 2 to 4 s each on 4 vCPUs, summing to 86 s.", "Its runs, timed or not, include those on the perfect crystal, and any on an element, but not those behind its hull of competing phases."]}}